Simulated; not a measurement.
{"formula": "Y2Nb2GeSi", "space_group": "P4mm", "property": "plasma frequency and Fermi velocity", "method": {"name": "r²SCAN", "program": "The DFT code and BoltzTraP2 26.3.1", "known_error": "In our tests on 28 metals, its plasma frequencies missed the measured ones by 13% in the median and were mostly too high, most of all in the magnets Fe and FeSn, at 1.7 and 2.6 times the measured."}, "notes": ["BoltzTraP2 interpolated the bands from 160 irreducible k-points. The sums over the Fermi surface are at 300 K, without spin–orbit coupling. The plasma frequency is Drude's, unscreened. All electrons are taken to have one mean free path λ, which isn't calculated. Correlations that make electrons heavier are left out.", "These are the figures of the magnetic order that is given, and can change much with that order.", "The remaining notes are on the crystal's structure and ground state.", "r²SCAN can give a metal moments that are too large, or that the real one lacks, and can choose the wrong order."], "structure": {"cell": {"a": 4.006, "c": 7.868}, "sites": [["Y", "1a", 0, 0, 0], ["Y", "1b", 0.5, 0.5, 0.2937], ["Nb", "2c", 0.5, 0, 0.6511], ["Ge", "1a", 0, 0, 0.407], ["Si", "1b", 0.5, 0.5, 0.8848]], "relaxed_in": "r²SCAN", "starting_structure": "a calculated one from the Open Quantum Materials Database"}, "values": {"plasma_frequency_eV": 3.43, "rms_fermi_velocity_1e5_m_per_s": 5.36, "resistivity_times_mean_free_path_1e-16_ohm_m2": 24.0, "lowest_plasma_frequency_eV": 2.24, "highest_plasma_frequency_eV": 3.89, "resistivity_times_mean_free_path_along_best_axis_1e-16_ohm_m2": 19.4, "resistivity_times_mean_free_path_along_worst_axis_1e-16_ohm_m2": 46.3, "spin_polarisation_of_current_percent": 28}, "ground_state": {"method": "r²SCAN", "program": "dft", "energy_above_hull_meV_per_atom": 13, "magnetic_order": "ferromagnetic"}, "notes_on_the_results": {"notes": ["The plasma frequency is 3.89 eV in the ab plane and 2.24 along c, with a root mean square of 3.43.", "The resistivity times λ is 19.4 × 10⁻¹⁶ Ω m² in the ab plane and 46.3 along c, with a harmonic mean of 24.0.", "The mean plasma frequency is 2.74 eV for the majority spin and 2.06 eV for the minority spin, which add in squares. In these sums the two spins have 0.23 and 0.10 states per eV and atom, with root-mean-square velocities of 5.19 and 5.72 × 10⁵ m/s. With one relaxation time, the current's spin polarisation is 28%, in favour of the majority spin."]}, "run_times": {"this_property": ["r²SCAN single point with band energies, 3 runs (6 atoms, 784 k-points, spin-polarised): from 12 s (bands at 72 k-points) to 21 s (bands at 320 k-points) on 16 vCPUs (AMD EPYC), summing to 49 s.", "BoltzTraP2, band interpolation and Boltzmann transport, 2 runs (6 atoms, 9 bands): 6 s (160 irreducible k-points) and 9 s (72 irreducible k-points) on 4 vCPUs (Intel Xeon).", "Together these used 14 vCPU-minutes."]}}